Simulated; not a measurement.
{"formula": "Rb4NpO5", "space_group": "I4", "property": "relaxed structure and formation energy", "method": {"name": "r²SCAN+U (U = 1 eV on Np)", "program": "dft", "known_error": "On 18 oxides and halides of Np and Pu in our tests, each left out of the fit of its elements' energies, it missed measured formation enthalpies by 0.04 eV per atom on average, but, partly against estimated enthalpies, it put some halides 0.05 to 0.27 too low."}, "notes": ["A learned potential took the relaxation's first steps, and DFT finished it. No distortion of lower symmetry was looked for, except any that an order of spins or orbitals brings, so the crystal may be unstable against one.", "The values with spin–orbit coupling rest on a further run, with no atom moved and the spins started along c. All the others leave it out.", "The hull is built from a list of measured and predicted phases of these elements, in the same method. Most of those were relaxed by a learned potential and then loosely by DFT, which in a few left the potential's cell as it was.", "The energies of the metals with a U, and of O₂, F₂ and Cl₂, each have a shift that is fitted to measured formation enthalpies.", "A label such as O1 counts that element's sites, in the structure's order.", "The formation energy is relative to bcc Rb, Np's fitted energy and O₂'s fitted energy.", "The moments on neptunium are the spins alone, without the orbital moment, which opposes the spin and is usually as large or larger. The real moments on neptunium, and their order, may be quite different, or they may vanish.", "Neptunium has no stable isotope, so this crystal is radioactive.", "Its gap is called direct or indirect in the zone of the magnetic cell, which is twice as large as the crystal's primitive cell and folds its bands.", "The formation energy isn't corrected for spin–orbit coupling.", "In our tests on NpO₂ and PuO₂, the gap in r²SCAN+U was 0.9 to 1.4 eV too narrow (against the measured gaps in McCleskey et al., J. Appl. Phys. 113, 013515, 2013).", "With spin–orbit coupling a gap in r²SCAN+U is usually too narrow, so it needn't be nearer the real one than the gap without.", "r²SCAN+U can choose the wrong magnetic order, or give one to a crystal that really has none."], "caution": "Some of these results are doubtful; see the notes after them.", "values": {"formation_energy_eV_per_atom": -2.254, "energy_above_hull_meV_per_atom": 8, "band_gap_eV": 2.48, "gap_is_direct": false, "least_direct_gap_eV": 2.49, "density_g_per_cm3": 5.29, "volume_Å3_per_atom": 20.69, "magnetic_order": "antiferromagnetic", "kind_of_order_is_decided_in_this_method": true, "net_moment_μB_per_formula_unit": 0.0, "band_gap_with_spin_orbit_eV": 2.06, "dimensions_of_bonding": 3, "is_polar": true, "nearest_neighbours_Å": {"Np–O": 2.0, "Rb–O": 2.79}, "neighbours": {"Rb": "6 O (5 at 2.79 to 2.86 and 1 at 3.48 Å)", "Np": "5 O (4 at 2.00 and 1 at 2.11 Å) [NpO₅ square pyramid]", "O1": "1 Np at 2.11 Å and 4 Rb at 2.79 Å", "O2": "1 Np at 2.00 Å and 5 Rb (4 at 2.83 to 2.86 and 1 at 3.48 Å)"}, "shortest_distances_of_other_pairs_Å": {"Rb–Np": 3.8, "Rb–Rb": 3.87}, "lowest_mixture_of_other_formulas": [{"formula": "Rb6NpO6", "space_group": "R-3", "share_of_atoms": 0.65, "formation_energy_eV_per_atom": -2.05, "structure_is_by_analogy": true}, {"formula": "Rb2NpO4", "space_group": "I4/mmm", "share_of_atoms": 0.35, "formation_energy_eV_per_atom": -2.655, "structure_is_from": "the Materials Project"}], "energy_above_that_mixture_meV_per_atom": 8}, "structure": {"cell": {"a": 8.69, "c": 5.479}, "sites": [["Rb", "8c", 0.098, 0.3, 0], ["Np", "2a", 0, 0, 0.4813], ["O", "2a", 0, 0, 0.096], ["O", "8c", 0.0731, 0.218, 0.499]], "relaxed_in": "r²SCAN+U (U = 1 eV on Np)", "before_relaxation": {"source": "a calculated one from the Alexandria database", "space_group": "I4", "cell": {"a": 8.85, "c": 5.604}, "sites": [["Rb", "8c", 0.1057, 0.2951, 0], ["Np", "2a", 0, 0, 0.4785], ["O", "2a", 0, 0, 0.1044], ["O", "8c", 0.0687, 0.2175, 0.4987]]}}, "repeats": [{"of": "relaxation and ground state", "report": ["It gave no result. It was stopped before it finished."], "run_times": {"this_calculation": ["The learned potential PET-OMat, finite-difference Hessian to precondition DFT's relaxation (20 atoms): 10 s on 4 vCPUs (AMD EPYC)."]}}], "notes_on_the_results": {"notes": ["The lowest orders that were compared lie within 1 meV per magnetic atom of each other, so in this method the crystal would order only below about 10 K, if at all, unless other pairs of spins couple more strongly.", "Another structure of this formula, one built by analogy with a form of Na₄NpO₅, in space group I4/m, lies 14 meV per atom above the crystal.", "Occupations of the f shells' natural orbitals, out of 1 for each spin, with U = 1 eV on Np: Np, majority 1.00, 0.44 × 2, 0.19, 0.17, 0.14 × 2 and minority 0.32 × 2, 0.16, 0.14, 0.13 × 2, 0.00. These 5f orbitals are found without spin–orbit coupling, which would mix them, so the real states are combinations of them.", "The electrons with a U may settle in several states, and this is the lowest that a search found in this cell."]}, "run_times": {"relaxation_and_ground_state": ["The learned potential PET-OMat, first guess at the structure, which DFT may not use (10 atoms): 8 s on 4 vCPUs (AMD EPYC).", "r²SCAN+U single point, 8 runs: from 10 s (10 atoms, 32 k-points, light settings) to 68 s (10 atoms, 180 k-points, spin-polarised) on 4 vCPUs (Intel Xeon), summing to 4.1 min.", "r²SCAN+U single point, 5 runs (spin-polarised): from 13 s (10 atoms, 45 k-points) to 85 s (20 atoms, 128 k-points) on 16 vCPUs (AMD EPYC), summing to 2.4 min.", "r²SCAN+U search for the lowest filling of the orbitals, 2 runs (spin-polarised, light settings): 48 s (20 atoms, 8 k-points) and 72 s (10 atoms, 3×3×3 k-mesh) on 4 vCPUs (Intel Xeon).", "r²SCAN+U relaxation (10 atoms, 45 k-points, spin-polarised, 8 steps): 3.0 min on 4 vCPUs (Intel Xeon).", "r²SCAN+U single point with band energies, 4 runs (20 atoms, spin-polarised): from 23 s (18 k-points, bands at 13 k-points) to 3.0 min (128 k-points, bands at 37 k-points) on 16 vCPUs, summing to 6.9 min.", "r²SCAN+U+SOC single point with band energies, 2 runs (20 atoms, 18 k-points): 98 s (bands at 13 k-points) and 21 min (with a search for the band edges over many further k-points) on 16 vCPUs (AMD EPYC).", "Together these used 9.2 vCPU-hours."]}}